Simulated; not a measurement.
{"material": "amorphous Si₂₈Ga₁₀Se₆₂", "family": "selector and phase-change alloys", "design": {"base": "Se", "second": "Si", "second_percent": 28, "third": "Ga", "third_percent": 10, "fourth": null, "fourth_percent": 0}, "nominal_atomic_percent": {"Ga": 10.0, "Se": 62.0, "Si": 28.0}, "method": "One cell of this glass, which learned potentials quenched from the melt and DFT then relaxed. One cell's values scatter about the glass's. The melts were cooled under a load, which was chosen to bring six trial glasses near their measured densities. So fast a quench leaves more disorder than a real glass has, and the composition may really crystallise or unmix. VASP then calculated the cells in r²SCAN+rVV10 at one k-point, without spin. A cell counts as relaxed if no force is over 0.15 eV/Å. A learned potential proposes how the ions follow a strain or a field, and directions in which it slides are pinned. That can leave one cell's modulus a fifth too high. The moduli are Voigt's averages, an upper bound. Neighbours are counted within 0.4 Å of the sum of their covalent radii but not across four-membered rings, and their means are over the atoms. The mean bond length averages each kind of bond's median. The formation energy is from the elements' crystals and molecules, whose runs had their own cutoff and k-meshes, with no correction. The electrons' responses are plain r²SCAN's. The spectrum is of independent electrons on a finer mesh, with the empty bands raised by HSE06's shift. Tauc's line is fitted where α is 100,000 to 400,000 per cm. The index is at 1550 nm, from that spectrum alone. The index leaves out the defects' absorption, below the Tauc gap or under 0.25 eV in r²SCAN. A nearly gapless cell's index can be a fifth from the others'.", "check_against_measurements": {"summary": "Against measurements on chalcogenide films and glasses, this method's mean error, and its root-mean-square error in a change, were: density 3% low and 4% (32 cases, and 1 with no value); Young's modulus 14% low and 20% (32 cases); index 7% high and 11% (18 cases); dielectric constant κ 4% high and 24% (8 cases, and 2 with no value); Tauc gap 22% low and 29% (27 cases). Over amorphous materials of all sorts, they were 1% high and 2% for 50 bond lengths, and 1% high and 13% for 53 coordination numbers. Between like materials the Tauc gap did no better than predicting no change. There were too few cases to judge dielectric constant κ. No formation energy or thermal conductivity was compared.", "properties": {"density": {"bar": "met", "least_change_taken_as_resolved": "10%"}, "Young's modulus": {"bar": "missed, with an error in a change of 20%, against a bar of 13% and 44% for predicting no change", "least_change_taken_as_resolved": "22%"}, "refractive index": {"bar": "missed, with an error in a change of 11%, against a bar of 3.5% and 22% for predicting no change", "least_change_taken_as_resolved": "13%"}, "mean bond length": {"bar": "missed, with an error in a change of 2.7% among films, against a bar of 2% and 22% for predicting no change", "least_change_taken_as_resolved": "4%"}, "mean coordination number": {"bar": "missed, with an error in a change of 13% (15% among films), against a bar of 10% and 69% for predicting no change", "least_change_taken_as_resolved": "17%"}}, "failed": {"Tauc gap, between like materials": "an error in a change of 29%, against a bar of 9% and 24% for predicting no change"}}, "atoms_in_the_cell": {"Ga": 10, "Se": 62, "Si": 28}, "density_g_per_cm3": 3.623, "youngs_modulus_gpa": 18.361, "mean_coordination": 2.82, "mean_bond_length_angstrom": 2.331, "formation_energy_ev_per_atom": -0.4, "static_dielectric_constant": 7.557, "refractive_index": 2.289, "tauc_gap_ev": 2.262, "bulk_modulus_gpa": 15.479, "shear_modulus_gpa": 7.05, "electronic_dielectric_constant": 5.269, "hse06_gap_between_levels_at_gamma_ev": 1.902, "failures": [], "structure_from_the_learned_potential": {"cubic_cell_side_angstrom": 14.213, "positions_angstrom": {"Ga": [[4.632, 4.196, 1.663], [2.636, 10.597, 8.839], [13.88, 11.258, 5.459], [0.091, 12.413, 9.494], [13.22, 8.612, 8.529], [4.22, 1.69, 14.124], [6.161, 6.5, 6.158], [5.496, 8.788, 7.033], [2.701, 13.218, 11.854], [13.162, 7.327, 0.996]], "Se": [[12.455, 5.701, 4.605], [11.877, 8.761, 2.278], [7.768, 13.041, 1.938], [5.937, 5.758, 8.611], [4.492, 11.545, 12.549], [10.93, 4.446, 8.776], [13.156, 12.718, 7.434], [2.976, 3.652, 0.036], [8.108, 13.288, 12.351], [9.31, 4.216, 12.536], [8.392, 5.605, 5.659], [6.137, 3.641, 11.479], [2.4, 13.037, 9.444], [12.46, 5.589, 13.516], [7.635, 13.502, 6.313], [7.68, 8.607, 3.406], [13.595, 6.651, 10.0], [3.324, 7.735, 12.837], [7.592, 9.881, 7.208], [10.695, 0.946, 6.992], [13.382, 3.315, 2.006], [10.275, 1.206, 0.266], [12.66, 13.212, 11.125], [13.804, 8.927, 13.278], [1.366, 11.995, 4.0], [10.602, 2.438, 3.974], [2.259, 10.081, 1.064], [3.899, 7.766, 3.628], [9.419, 7.895, 13.816], [1.201, 13.025, 13.672], [3.665, 3.92, 3.825], [6.105, 1.257, 4.069], [10.333, 1.449, 10.706], [9.199, 7.269, 10.083], [11.011, 9.132, 7.887], [0.466, 10.069, 9.896], [3.184, 9.979, 6.558], [5.159, 11.653, 3.976], [6.472, 2.359, 0.719], [5.948, 9.544, 0.835], [6.298, 5.86, 1.24], [7.771, 2.342, 8.207], [2.709, 4.66, 10.4], [2.699, 5.84, 6.759], [3.7, 13.806, 6.327], [4.239, 0.92, 11.757], [11.632, 11.171, 4.697], [14.125, 1.727, 5.355], [10.898, 10.371, 11.509], [13.9, 1.908, 8.882], [14.132, 8.861, 6.163], [10.853, 11.93, 0.488], [4.294, 2.459, 8.241], [5.716, 12.602, 9.301], [13.001, 13.856, 2.648], [7.43, 9.788, 11.284], [1.106, 6.474, 1.456], [4.091, 13.926, 1.233], [9.7, 5.102, 1.906], [4.345, 9.07, 9.671], [13.779, 2.123, 12.397], [9.411, 12.43, 9.086]], "Si": [[12.641, 7.361, 11.913], [12.706, 1.703, 3.51], [12.578, 1.3, 10.638], [11.267, 7.596, 4.148], [10.018, 2.373, 8.639], [4.005, 9.621, 13.92], [1.609, 8.134, 0.056], [11.586, 4.262, 3.058], [12.95, 0.839, 7.099], [7.492, 11.961, 7.969], [6.124, 0.451, 1.947], [11.819, 9.178, 5.783], [4.271, 5.792, 4.928], [5.67, 13.544, 5.179], [9.148, 13.407, 0.173], [3.825, 4.713, 8.379], [5.542, 10.765, 10.595], [4.212, 2.913, 10.491], [13.569, 14.164, 13.122], [11.944, 13.924, 0.613], [10.157, 5.779, 13.928], [10.428, 8.171, 11.785], [3.262, 11.876, 5.223], [7.315, 4.1, 9.583], [8.92, 11.519, 11.117], [5.783, 7.748, 2.328], [9.039, 6.926, 3.998], [9.334, 5.036, 10.337]]}}, "structure_relaxed_by_dft": {"cubic_cell_side_angstrom": 14.3, "positions_angstrom": {"Ga": [[4.811, 4.183, 1.742], [2.647, 10.761, 8.854], [14.075, 11.435, 5.408], [0.214, 12.543, 9.486], [13.341, 8.734, 8.33], [4.258, 1.712, 14.056], [6.248, 6.803, 6.288], [5.389, 8.959, 7.252], [1.639, 11.657, 12.44], [13.216, 7.175, 0.743]], "Se": [[12.179, 5.714, 4.945], [11.816, 8.481, 2.102], [8.011, 13.265, 2.016], [5.973, 5.865, 8.683], [4.509, 11.581, 12.66], [11.027, 4.328, 8.607], [13.259, 12.766, 7.423], [3.023, 3.639, 0.292], [8.137, 13.11, 12.511], [9.62, 4.105, 12.204], [8.576, 6.25, 6.35], [6.303, 3.67, 11.492], [2.503, 13.027, 9.581], [12.774, 5.558, 13.213], [7.704, 13.628, 6.473], [7.481, 8.539, 3.742], [13.739, 6.745, 9.751], [3.438, 7.791, 12.976], [7.5, 10.044, 7.241], [10.732, 0.732, 7.043], [12.844, 3.607, 2.13], [10.334, 1.185, 0.106], [12.941, 13.228, 11.311], [13.917, 8.938, 13.247], [1.509, 12.258, 4.039], [10.372, 2.331, 4.165], [2.283, 10.232, 0.934], [3.861, 7.757, 3.606], [9.584, 7.573, 13.695], [1.399, 13.651, 14.106], [4.094, 3.94, 4.029], [6.307, 1.248, 4.084], [10.411, 1.23, 10.603], [9.569, 7.329, 9.875], [11.155, 9.356, 7.693], [0.426, 10.133, 9.753], [3.158, 10.097, 6.558], [5.248, 11.791, 4.025], [6.567, 2.44, 0.697], [6.002, 9.642, 0.976], [6.193, 6.024, 1.033], [7.789, 2.355, 8.248], [2.825, 4.814, 10.433], [2.799, 5.909, 6.757], [3.883, 13.912, 6.468], [3.715, 1.138, 11.749], [11.917, 11.301, 4.417], [14.029, 1.843, 5.382], [10.97, 10.35, 11.659], [13.963, 1.814, 8.921], [14.251, 8.971, 5.966], [11.069, 12.038, 0.524], [4.326, 2.549, 8.331], [5.799, 12.716, 9.554], [13.143, 14.223, 2.612], [7.443, 9.664, 11.251], [1.111, 6.621, 1.449], [4.327, 14.017, 1.143], [9.118, 5.258, 2.632], [4.32, 9.168, 9.696], [13.721, 2.192, 12.427], [9.476, 12.336, 9.208]], "Si": [[12.865, 7.356, 11.751], [12.52, 1.858, 3.577], [12.659, 1.185, 10.691], [11.232, 7.626, 4.146], [10.062, 2.285, 8.599], [4.146, 9.711, 14.003], [1.639, 8.234, 14.297], [11.071, 4.359, 3.431], [12.985, 0.801, 7.117], [7.491, 12.071, 8.131], [6.283, 0.512, 1.914], [11.957, 9.334, 5.572], [4.423, 5.937, 4.997], [5.797, 13.662, 5.237], [9.302, 13.421, 0.152], [3.896, 4.792, 8.424], [5.561, 10.802, 10.754], [4.281, 2.985, 10.621], [13.814, 0.054, 13.289], [12.071, 14.102, 0.566], [10.427, 5.377, 13.971], [10.6, 8.087, 11.779], [3.373, 12.039, 5.298], [7.38, 4.202, 9.561], [8.964, 11.378, 11.216], [5.792, 7.78, 2.351], [9.011, 6.909, 4.241], [9.488, 5.079, 10.174]]}}, "run_times": ["melt and quench on a learned NEP in LAMMPS, and an anneal on PET-MAD-S 1.6, 6 runs (100 atoms): 1,290 to 1,922 s each on 4 vCPUs (AMD EPYC).", "r²SCAN+rVV10 relaxation in VASP, 6 runs (100 atoms): 416 to 2,733 s each on 16 vCPUs (AMD EPYC, Intel Xeon).", "r²SCAN response to a field in VASP, 4 runs (100 atoms): 936 to 2,208 s each on 16 vCPUs (AMD EPYC, Intel Xeon).", "r²SCAN+rVV10 force constants in VASP, 4 runs (100 atoms): 393 to 1,090 s each on 16 vCPUs (AMD EPYC, Intel Xeon).", "r²SCAN+rVV10 elastic constants in VASP, 5 runs (100 atoms): 532 to 2,661 s each on 16 vCPUs (AMD EPYC, Intel Xeon).", "HSE06 levels in VASP, 4 runs (100 atoms): 175 to 225 s each on 16 vCPUs (AMD EPYC).", "r²SCAN optical spectrum in VASP, 4 runs (100 atoms): 361 to 814 s each on 16 vCPUs (AMD EPYC, Intel Xeon).", "r²SCAN+rVV10 elastic constants in VASP, with no result: 207 s on 16 vCPUs (Intel Xeon)."]}